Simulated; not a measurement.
{"formula": "Ag2CdSnSe2S2", "space_group": "Fmm2", "property": "point defect", "of": {"defect": "In on Cd's site"}, "method": {"name": "HSE06 supercell at one k-point, with the atoms held where r²SCAN+rVV10 left them after a search in PBEsol, and corrected for its size", "program": "VASP 6.6.1, with our DFT code for the band gap and the permittivities, and pydefect 0.10.1 for the correction"}, "notes": ["Charges from +1 to −1 were calculated, in a supercell of 48 atoms whose images lie 11.1 Å apart. There, at one mean-value k-point, away from Γ, VASP relaxed eleven defect structures with PBEsol, and then, with r²SCAN+rVV10, the best at each charge that the defect held. A relaxation stops, often at its first step in the second functional, once it is predicted to gain under 4 meV more in the first or 8 meV in the second, and that gain is counted. One that runs out of steps may have up to 50 meV left. The size correction (after Kumagai and Oba) uses a static permittivity of 9.5 to 10.8 by axis, from our DFT code's perturbation theory with r²SCAN. That functional gives this crystal a direct gap of only 0.35 eV, so the permittivity is a rough one, from a coarse k-mesh that avoids the points of high symmetry.", "Only the nearest neighbours are listed, so longer bonds may be left out.", "A shallow level's depth isn't the hybrid's own, since the model takes its mass and permittivity from the study in r²SCAN.", "The remaining notes are on the crystal's structure and ground state.", "r²SCAN+rVV10 puts Cu's and Ag's filled d levels too high, so such a compound's gap is typically 0.6 to 1.1 eV too narrow, and can close."], "values": {"host_band_gap_eV": 0.91, "stable_charges": [1, 0], "transition_levels": [{"charges": "+1/0", "above_valence_band_eV": 0.89, "below_conduction_band_eV": 0.01, "kind": "shallow donor"}]}, "structure": {"cell": {"a": 8.147, "b": 8.372, "c": 12.096}, "sites": [["Ag", "8b", 0.25, 0.25, 0], ["Cd", "4a", 0, 0, 0.2307], ["Sn", "4a", 0, 0, 0.7364], ["Se", "8c", 0, 0.2445, 0.8604], ["S", "8d", 0.2376, 0, 0.6143]], "relaxed_in": "r²SCAN+rVV10", "starting_structure": "a calculated one from the Open Quantum Materials Database"}, "ground_state": {"method": "r²SCAN+rVV10", "program": "our DFT code", "energy_above_hull_meV_per_atom": 24, "magnetic_order": "none"}, "notes_on_the_results": {"notes": ["VASP then ran HSE06 on two of the defect's structures and on the perfect cell, with the atoms held. Those are the states that were stable in r²SCAN or might become so, and the hybrid hasn't tested any other charge. The valence-band top is the perfect cell's highest level, moved by r²SCAN's step from its k-point to the true top, and the gap of 0.9 eV is HSE06's by our DFT code. These values leave out spin–orbit coupling, which hardly changes the ground state's gap.", "As the Fermi level rises through the gap, the defect's charge goes from +1 to 0. (+1/0) is shallow: no deeper state of its electron was found, and a hydrogen-like model with a calculated band mass of 0.11 free-electron masses binds it by roughly 0.015 eV. No negative state was found to be stable in the gap.", "Counting from the valence-band top, the study from r²SCAN+rVV10's energies, in the same gap, has (+1/0) shallow, about 0.015 eV from the conduction-band bottom by a hydrogen-like model.", "At a charge of +1, it has 2 S at 2.51 Å and 2 Se at 2.60 Å, where Cd had 2 S at 2.56 Å and 2 Se at 2.65 Å.", "At a charge of −1 the extra electrons spread widely from each of the search's usual starting structures that settled in PBEsol, whose conduction band lies too low. So four distorted starting structures were relaxed again at a k-point where that band lies 0.21 eV higher. The lowest structure that kept those electrons localised was relaxed in r²SCAN+rVV10 at the usual k-point, and kept them there too."], "on_the_method": {"known_error": "Twenty donors' levels were 0.13 eV from measured ones on average, but the eight deeper than 0.1 eV were 0.3 off and the worst 1.2."}}, "run_times": {"this_property": ["Our DFT code, r²SCAN single point, 2 runs (8 atoms): 11 s (45 k-points) and 28 s (180 k-points) on 4 vCPUs (AMD EPYC).", "Our DFT code, r²SCAN single point with band energies, 3 runs (8 atoms, 128 k-points): from 12 s (bands at 4 k-points) to 45 s (bands at 110 k-points) on 4 vCPUs (AMD EPYC), summing to 77 s.", "Our DFT code, HSE06 single point with band energies (8 atoms, 75 k-points, bands at 1 k-point): 93 s on 16 vCPUs (AMD EPYC).", "Our DFT code, HSE06 single point (8 atoms, 75 k-points): 62 s on 16 vCPUs (AMD EPYC).", "Our DFT code, r²SCAN single point with band energies (8 atoms, 5×5×5 k-mesh, bands at 4 k-points): 15 s on 4 vCPUs (AMD EPYC).", "Our DFT code, r²SCAN DFPT permittivity and Born charges with their ground state (8 atoms, 45 k-points): 8.3 min on 4 vCPUs (AMD EPYC).", "Our DFT code, r²SCAN DFPT Γ-point phonons with their ground state (8 atoms, 45 k-points): 12 min on 16 vCPUs (AMD EPYC).", "pydefect, finite-size charge corrections, 12 runs: 2 s each on 4 vCPUs (AMD EPYC), summing to 24 s.", "Its runs, timed or not, include those on the perfect crystal, and the semilocal search for the defect's structures."]}}